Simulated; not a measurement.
{"formula": "Y2Co", "space_group": "C2/m", "property": "surface energy and work function", "of": {"face": "(0 0 1)", "termination": "Y, with Co at 1.54 Å beneath it as cut"}, "method": {"name": "r²SCAN on a slab", "program": "dft"}, "notes": ["The cut breaks 13.3 Y–Y (3.46 to 3.61 Å) and 8.9 Y–Co (2.83 Å) bonds per nm², for the two new faces together.", "The slab is bare and stoichiometric. A learned potential (PET-OMat) chose its cut and starting positions, from which r²SCAN relaxed it.", "The remaining notes are on the crystal's structure and ground state.", "r²SCAN puts the magnetic metals Cr, Fe and Co too low in energy beside many of their compounds, so one that has been made can seem unstable, most of all where that element is among its competing phases.", "r²SCAN can give a metal moments that are too large, or that the real one lacks, and can choose the wrong order."], "caution": "Some of these results are doubtful; see the notes after them.", "values": {"surface_energy_J_per_m2": null, "work_function_eV": null}, "structure": {"cell": {"a": 12.48, "b": 3.602, "c": 8.14, "beta": 124.93}, "sites": [["Y", "4i", 0.0846, 0, 0.3954], ["Y", "4i", 0.3326, 0, 0.9234], ["Co", "4i", 0.3782, 0, 0.3067]], "relaxed_in": "r²SCAN", "starting_structure": "a calculated one from the Alexandria database", "slab": {"atoms": 12, "thickness_A": 13.3, "surface_cell": {"a": 3.6, "b": 6.49, "gamma": 106.1}}}, "ground_state": {"method": "r²SCAN", "program": "dft", "energy_above_hull_meV_per_atom": 26, "magnetic_order": "antiferromagnetic"}, "notes_on_the_results": {"notes": ["More than 3.5 Å below the face, neighbouring atoms move 0.5 Å against each other as the slab relaxes, so it may no longer be a piece of this crystal. So its figures are unreliable, and none is given as a value.", "The remaining notes are on the crystal's structure and ground state.", "Learned potentials relaxed some other structures of this formula and put them higher, and DFT didn't calculate them, so one may still be lower."], "on_the_method": {"known_error": "None applies, since it gives no value."}}, "run_times": {"this_property": ["The learned potential PET-OMat, first guess at the structure, which DFT may not use (12 atoms): 11 s on 4 vCPUs (Intel Xeon).", "The learned potential PET-OMat, screening and relaxations of candidate slabs, 3 runs (at most 96 atoms): from 30 s (1 face) to 4.9 min (13 faces) on 16 vCPUs, summing to 6.1 min.", "r²SCAN relaxation in a fixed cell, 3 runs (spin-polarised, cell with vacuum): from 36 s (24 atoms, 30 k-points, 5 steps) to 4.0 min (12 atoms, 60 k-points, 6 steps) on 16 vCPUs, summing to 8.4 min.", "r²SCAN single point, 6 runs (spin-polarised): from 93 s (24 atoms, 60 k-points, cell with vacuum) to 6.0 min (36 atoms, 45 k-points, cell with vacuum) on 16 vCPUs (Intel Xeon), summing to 24 min.", "Together these used 10 vCPU-hours.", "These runs were for 3 cuts of its faces together."]}}